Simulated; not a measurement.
{"formula": "SrAl2(P2O7)2", "space_group": "P-1", "property": "electronic permittivity and Born charges", "method": {"name": "HSE06 perturbation theory, with the ions held, on the structure from r²SCAN", "program": "dft", "known_error": "In our tests of HSE06 on 19 crystals without moments, the electronic permittivity was typically 2% from the measured one, and at worst 35% too low."}, "notes": ["The indices and the reflectance, at normal incidence, hold well below the gap and above the vibrations, and the polarisability is by Clausius and Mossotti's relation. A single permittivity is a mean over directions, and the single index and the reflectance follow from the mean electronic permittivity. The principal indices are listed lowest first, and the birefringence is their spread.", "Tensors have x along a and y in the plane of a and b, and a Born tensor is that of the atom at its site's listed position, with a row for each direction of the field. An element's sites are numbered in the structure's order.", "The structure's stability wasn't tested in HSE06.", "The remaining notes are on the crystal's structure and ground state.", "The gap in r²SCAN is typically 20 to 30% too narrow, by our tests."], "values": {"electronic_permittivity": 2.6, "refractive_index": 1.61, "principal_refractive_indices": [1.6, 1.607, 1.628], "birefringence": 0.028, "reflectance_below_the_gap": 0.055, "electronic_polarisability_Å3_per_formula_unit": 19.9, "electronic_permittivity_tensor": [[2.58, 0, -0.01], [0, 2.64, 0.02], [-0.01, 0.02, 2.57]], "born_charges_e": [{"site": "Sr", "mean": 2.56, "tensor": [[2.17, 0.02, -0.17], [0.05, 2.93, -0.04], [-0.02, 0.01, 2.57]]}, {"site": "Al1", "mean": 3.49, "tensor": [[3.47, -0.25, 0.22], [0.28, 3.58, -0.01], [-0.44, 0.16, 3.43]]}, {"site": "Al2", "mean": 3.17, "tensor": [[3.53, 0.18, -0.37], [0.08, 2.79, 0.02], [0.37, 0.22, 3.19]]}, {"site": "P1", "mean": 3.59, "tensor": [[3.54, 0.05, -0.02], [-0.15, 3.81, 0.11], [-0.06, -0.38, 3.42]]}, {"site": "P2", "mean": 3.55, "tensor": [[3.62, -0.05, 0.08], [-0.12, 3.69, 0.17], [-0.03, 0.41, 3.34]]}, {"site": "O1", "mean": -1.7, "tensor": [[-1.12, -0.15, 0.05], [-0.19, -2.27, 0.65], [0.1, 0.7, -1.71]]}, {"site": "O2", "mean": -1.72, "tensor": [[-1.77, 0.1, -0.53], [0.08, -1.58, -0.14], [-0.63, -0.06, -1.82]]}, {"site": "O3", "mean": -1.72, "tensor": [[-1.99, -0.57, -0.14], [-0.72, -1.6, -0.08], [-0.09, -0.15, -1.58]]}, {"site": "O4", "mean": -1.69, "tensor": [[-1.25, 0.68, 0.05], [0.78, -2.62, -0.26], [0.11, -0.28, -1.2]]}, {"site": "O5", "mean": -1.6, "tensor": [[-2.2, -0.38, 0.55], [-0.31, -1.16, 0.14], [0.46, 0.2, -1.44]]}, {"site": "O6", "mean": -1.63, "tensor": [[-1.94, 0.45, 0.56], [0.47, -1.4, -0.38], [0.63, -0.36, -1.57]]}, {"site": "O7", "mean": -1.68, "tensor": [[-1.48, -0.1, -0.43], [-0.05, -1.52, -0.19], [-0.43, -0.27, -2.04]]}]}, "structure": {"cell": {"a": 4.694, "b": 6.964, "c": 7.624, "alpha": 89.66, "beta": 87.01, "gamma": 74.29}, "sites": [["Sr", "1a", 0, 0, 0], ["Al", "1b", 0, 0, 0.5], ["Al", "1e", 0.5, 0.5, 0], ["P", "2i", 0.0257, 0.3796, 0.2474], ["P", "2i", 0.3875, 0.2333, 0.6946], ["O", "2i", 0.0937, 0.1845, 0.3436], ["O", "2i", 0.1407, 0.6434, 0.916], ["O", "2i", 0.1803, 0.0976, 0.6953], ["O", "2i", 0.1987, 0.451, 0.6364], ["O", "2i", 0.3023, 0.442, 0.2011], ["O", "2i", 0.358, 0.8205, 0.4378], ["O", "2i", 0.4762, 0.2502, 0.8851]], "relaxed_in": "r²SCAN", "starting_structure": "a guess, made by putting other elements into another crystal's structure, and relaxing or resizing it with learned potentials"}, "ground_state": {"method": "r²SCAN", "program": "dft", "energy_above_hull_meV_per_atom": 0, "magnetic_order": "none"}, "run_times": {"this_property": ["HSE06 single point (21 atoms, 12 k-points): 10 s on 16 vCPUs (AMD EPYC).", "HSE06 DFPT permittivity and Born charges with their ground state (21 atoms, 12 k-points, further k-points of its own for the field's response): 59 s on 16 vCPUs (AMD EPYC).", "Together these used 18 vCPU-minutes."]}}